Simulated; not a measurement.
{"formula": "La4SnP2", "space_group": "I-42d", "property": "relaxed structure and formation energy", "method": {"name": "r²SCAN+rVV10", "program": "dft"}, "notes": ["A learned potential took the relaxation's first steps, and DFT finished it. No distortion of lower symmetry was looked for, except any that an order of spins or orbitals brings, so the crystal may be unstable against one.", "The values with spin–orbit coupling rest on a further run, with no atom moved and the spins started along c. All the others leave it out.", "The hull is built from a list of measured and predicted phases of these elements, in the same method. Most of those were relaxed by a learned potential and then loosely by DFT, which in a few left the potential's cell as it was.", "The states at the Fermi level are averaged over about 0.1 eV.", "The formation energy is relative to double hcp La, grey Sn and black P (measured enthalpies usually start from red P or else from white P, which lies higher).", "Our list of phases has no other structure of this formula, so none was compared."], "caution": "Some of these results are doubtful; see the notes after them.", "structure": {"cell": {"a": 9.326, "c": 9.212}, "sites": [["La", "16e", 0.0605, 0.1709, 0.3187], ["Sn", "4a", 0, 0, 0], ["P", "8d", 0.3704, 0.25, 0.125]], "relaxed_in": "r²SCAN+rVV10", "before_relaxation": {"source": "a guess, made by putting other elements into another crystal's structure, and relaxing or resizing it with learned potentials", "space_group": "I-42d", "cell": {"a": 9.313, "c": 9.308}, "sites": [["La", "16e", 0.0629, 0.1748, 0.3193], ["Sn", "4a", 0, 0, 0], ["P", "8d", 0.3773, 0.25, 0.125]]}}, "values": {"formation_energy_eV_per_atom": -1.299, "energy_above_hull_meV_per_atom": 77, "cohesive_energy_eV_per_atom": 5.22, "band_gap_eV": 0.0, "states_at_fermi_level_per_eV_per_atom": 0.84, "unenhanced_sommerfeld_coefficient_mJ_per_K2_per_mol_of_atoms": 1.99, "density_g_per_cm3": 6.1, "volume_Å3_per_atom": 28.62, "magnetic_order": "ferromagnetic", "kind_of_order_is_decided_in_this_method": false, "net_moment_μB_per_formula_unit": 0.26, "formation_energy_with_spin_orbit_eV_per_atom": -1.302, "band_gap_with_spin_orbit_eV": 0.0, "dimensions_of_bonding": 3, "is_polar": false, "nearest_neighbours_Å": {"La–P": 2.97, "La–Sn": 3.18}, "neighbours": {"La": "4 P (2 at 2.97 to 2.99 and 2 at 3.35 to 3.48 Å), 2 Sn at 3.18 and 3.39 Å and 7 La at 3.38 to 4.11 Å", "Sn": "8 La (4 at 3.18 and 4 at 3.39 Å)", "P": "8 La (4 at 2.97 to 2.99 and 4 at 3.35 to 3.48 Å)"}, "lowest_mixture_of_other_formulas": [{"formula": "La7SnP5", "space_group": "Cmcm", "share_of_atoms": 0.743, "formation_energy_eV_per_atom": -1.59, "structure_is_by_analogy": true}, {"formula": "La2Sn", "space_group": "Pnma", "share_of_atoms": 0.257, "formation_energy_eV_per_atom": -0.76, "structure_is_from": "Alexandria"}], "energy_above_that_mixture_meV_per_atom": 77}, "notes_on_the_results": {"notes": ["Through its 4 P, La shares a face with 1 La, edges with 5 La, and corners with 15 La (La–P–La 67 to 165°). That count leaves out Sn.", "The relaxed crystal is itself among the listed phases, one built by analogy with a form of La₄SnSb₂.", "The magnetic order is undecided, since a rougher run with opposed spins, which are slight within the atomic spheres, ended near or below parallel spins and wasn't followed up. DFT often gives a metal weak moments that the real one lacks, so this one's may not be real.", "Its states at the Fermi level have no value with spin–orbit coupling, since the ground state and the further runs with it and without it don't all have the same net moment, which may or may not be the coupling's doing."], "on_the_method": {"known_error": "On compounds with a large volume per atom in our tests, it missed measured formation enthalpies by 0.06 eV per atom and volumes by 1.7% on average. Its competing phases and elements may have used any of our builds. Put on one zero, their energies agreed within 0.13 meV per atom in nine of ten, but about one magnetic run in fifty ended in another state."}}, "run_times": {"relaxation_and_ground_state": ["The learned potential PET-MAD, first guess at the structure, which DFT may not use (14 atoms): 12 s on 4 vCPUs (AMD EPYC).", "r²SCAN+rVV10 single point, 2 runs (14 atoms): 29 s (5×5×5 k-mesh, light settings) and 35 s (3×3×3 k-mesh, spin-polarised) on 4 vCPUs (Intel Xeon).", "r²SCAN+rVV10 single point, 7 runs (14 atoms, spin-polarised): from 9 s (5×5×5 k-mesh, light settings) to 62 s (6×6×6 k-mesh) on 16 vCPUs, summing to 3.4 min.", "r²SCAN+rVV10 relaxation, 2 runs (14 atoms, 5×5×5 k-mesh, spin-polarised, 5 steps): 25 to 26 s each on 16 vCPUs (AMD EPYC).", "r²SCAN+rVV10 single point with band energies (14 atoms, 6×6×6 k-mesh, bands at 59 k-points, spin-polarised): 85 s on 16 vCPUs (Intel Xeon).", "r²SCAN+rVV10 single point with density of states (14 atoms, 4×4×4 k-mesh, 8×8×8 k-mesh for the density of states, spin-polarised): 38 s on 16 vCPUs (Intel Xeon).", "r²SCAN+rVV10+SOC single point with density of states (14 atoms, 4×4×4 k-mesh, 8×8×8 k-mesh for the density of states): 3.0 min on 16 vCPUs (Intel Xeon).", "Together these used 2.6 vCPU-hours."]}}